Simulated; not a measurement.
{"formula": "Ti5Al2C3", "space_group": "R-3m", "property": "electron–phonon coupling and superconductivity", "method": {"name": "Harmonic phonons and their coupling to the electrons by linear response in r²SCAN, without spin–orbit coupling, and then the isotropic Eliashberg equations, with an assumed μ* of 0.13, the conventional value (arXiv:cond-mat/9604124), which we take at the phonons' root mean square energy", "program": "dft", "known_error": "In our tests on 39 superconductors it gave 0.3 to 5.5 times the measured transition temperature, and typically 1.3 times, on 20 its λ was typically 1.5 times the value inferred from experiment, and a few metals that hardly superconduct, or don't, got transitions of up to 12 K."}, "notes": ["The mesh of phonons stands for a supercell 12 Å wide. The electrons' smearing of 0.4 eV, with which the phonons were calculated, can hide a weak charge-density wave. For the sums over the Fermi surface, the phonons and their coupling were interpolated onto a much denser mesh.", "A transition temperature of zero means that none was found down to 0.1 K."], "caution": "Some of these results are doubtful; see the notes after them.", "structure": {"cell": {"a": 3.064, "c": 48.534}, "sites": [["Ti", "3a", 0, 0, 0], ["Ti", "6c", 0, 0, 0.1903], ["Ti", "6c", 0, 0, 0.2845], ["Al", "6c", 0, 0, 0.0961], ["C", "3b", 0, 0, 0.5], ["C", "6c", 0, 0, 0.36]], "relaxed_in": "r²SCAN", "starting_structure": "a calculated one from the Materials Project"}, "values": {"electron_phonon_coupling_lambda": 0.18, "lambda_by_the_element_that_moves": {"Ti": 0.1, "Al": 0.05, "C": 0.03}, "three_lowest_branches_share_of_lambda_percent": 13, "most_strongly_coupled_share_of_the_zone_that_gives_half_of_lambda_percent": 40, "superconducting_temperature_K": 0.0, "superconducting_temperature_at_other_mu_star_K": {"0.10": 0, "0.16": 0}, "superconducting_temperature_anisotropic_K": 0.0, "sommerfeld_coefficient_with_phonon_enhancement_mJ_per_K2_per_mol_of_formula_units": 8.4, "states_of_both_spins_at_fermi_level_per_eV_per_atom": 0.3, "plasma_energy_eV": 3.5, "root_mean_square_fermi_speed_1e6_m_per_s": 0.45, "coupling_weighted_logarithmic_mean_phonon_energy_meV": 36, "coupling_weighted_root_mean_square_phonon_energy_meV": 44, "lambda_times_mean_square_phonon_energy_meV2": 360, "phonon_energy_below_which_half_of_lambda_lies_meV": 34, "highest_phonon_energy_meV": 88}, "ground_state": {"method": "r²SCAN", "program": "dft", "energy_above_hull_meV_per_atom": 0, "magnetic_order": "none"}, "notes_on_the_results": {"notes": ["With an eighth of the points on the mesh for the Fermi surface, λ comes out 3% lower. The full mesh's density of states is within 3% of the converged one. The phonons' own mesh wasn't refined. At q = (0, 0, 1.5) and q = (0.5, 0, 0.5) in the reciprocal axes of the cell that is given, where a distortion would double the primitive cell, the phonons are merely interpolated, so an instability there could be missed."]}, "run_times": {"this_property": ["r²SCAN single point, 2 runs (10 atoms): 7 s (100 k-points) and 15 s (676 k-points) on 4 vCPUs (AMD EPYC).", "r²SCAN relaxation (10 atoms, 361 k-points, 4 steps): 7 s on 16 vCPUs (Intel Xeon).", "r²SCAN DFPT electron–phonon coupling with its ground state, Boltzmann resistivity and Eliashberg equations (10 atoms, 432 k-points, 16-point q-mesh, 8,192-point fine k- and q-mesh): 2.9 h on 60 vCPUs (Intel Xeon).", "Together these used 176 vCPU-hours."]}}